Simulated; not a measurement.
{"formula": "Cu2CdO4", "space_group": "I4_1/amd", "property": "elastic stiffness", "method": {"name": "r²SCAN, from the stresses under strains of about 1% with the atoms relaxed, at 0 K", "program": "dft", "known_error": "In our tests of r²SCAN on semiconductors and insulators without moments, the bulk modulus was typically 6% from the measured one (167 crystals), and the shear modulus 4%, mostly too high (57)."}, "notes": ["The constants are the independent ones, in Voigt's notation, with x along a and y in the plane of a and b.", "The remaining notes are on the crystal's structure and ground state.", "The gap of an oxide of Zn, Cd, In or tetravalent Sn in r²SCAN is often half the real one."], "values": {"bulk_modulus_GPa": null, "shear_modulus_GPa": null, "young_modulus_GPa": null, "poisson_ratio": null, "elastically_stable": false, "elastic_constants_GPa": {"C11": 193, "C12": 35.8, "C13": 38.7, "C33": 67.7, "C44": 17.6, "C66": -6.6}, "density_g_per_cm3": 5.88}, "structure": {"origin_choice": 2, "cell": {"a": 5.452, "c": 11.532}, "sites": [["Cu", "8c", 0, 0, 0], ["Cd", "4b", 0, 0.25, 0.375], ["O", "16h", 0, 0.0279, 0.7609]], "relaxed_in": "r²SCAN", "starting_structure": "a calculated one from the Alexandria database"}, "ground_state": {"method": "r²SCAN", "program": "dft", "energy_above_hull_meV_per_atom": 76, "magnetic_order": "none"}, "notes_on_the_results": {"notes": ["The crystal is mechanically unstable, and has no moduli: the strain ε₆ lowers its energy.", "The remaining notes are on the crystal's structure and ground state.", "The crystal lies 76 meV per atom above another structure of this formula, one from the Materials Project in space group I4_1/a."]}, "run_times": {"this_property": ["r²SCAN relaxation in a fixed cell for the elastic constants, 5 runs (14 atoms, 288 k-points): from 10 s (1 step) to 26 s (4 steps) on 16 vCPUs (AMD EPYC), summing to 97 s."]}}